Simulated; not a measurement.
{"formula": "CuAl(SO4)2Cl·14H2O", "space_group": "P-1", "property": "band gap and magnetic moments under pressure", "method": {"name": "r²SCAN+rVV10, from cells of slightly less and more volume with the shape and atoms relaxed, at 0 K", "program": "dft", "known_error": "In our tests of r²SCAN on nine mostly stiff crystals without moments, the gap's dE/d ln V was on average 1.0 eV from the measured one and its dE/dP 7 meV per GPa, though a soft crystal's error per GPa can be many times that, and those tests say nothing of a magnet's slopes."}, "notes": ["Its molecules, chains or layers are only weakly bound to one another, so the modulus, and any slope per GPa, is rough.", "The remaining notes are on the crystal's structure and ground state.", "Without a U, the gap in r²SCAN+rVV10 of a compound with moments on an open d shell can be several times too narrow.", "r²SCAN+rVV10 can choose the wrong magnetic order, or give one to a crystal that really has none."], "caution": "The crystal's structure or ground state is in some doubt; see the notes after the results.", "structure": {"cell": {"a": 6.173, "b": 6.253, "c": 13.076, "alpha": 82.81, "beta": 87.81, "gamma": 85.55}, "sites": [["Cu", "1a", 0, 0, 0], ["Al", "1f", 0.5, 0, 0.5], ["H", "2i", 0.0035, 0.3868, 0.9018], ["H", "2i", 0.041, 0.79, 0.8126], ["H", "2i", 0.0837, 1.0359, 0.7814], ["H", "2i", 0.1257, 0.1925, 0.4696], ["H", "2i", 0.2096, 0.3503, 0.9726], ["H", "2i", 0.1717, 0.1914, 0.5896], ["H", "2i", 0.2737, 0.7022, 0.5938], ["H", "2i", 0.3544, 0.9944, 0.106], ["H", "2i", 0.3508, 0.786, 0.367], ["H", "2i", 0.3628, 0.7861, 0.0426], ["H", "2i", 0.379, 0.2762, 0.1812], ["H", "2i", 0.3907, 0.8597, 0.821], ["H", "2i", 0.4197, 0.0148, 0.3071], ["H", "2i", 0.4685, 0.3763, 0.3984], ["S", "2i", 0.0702, 0.5121, 0.3062], ["Cl", "1e", 0.5, 0.5, 0], ["O", "2i", 0.0204, 0.6667, 0.6234], ["O", "2i", 0.077, 0.2898, 0.6961], ["O", "2i", 0.0676, 0.2982, 0.9623], ["O", "2i", 0.0973, 0.4462, 0.201], ["O", "2i", 0.1208, 0.9087, 0.8307], ["O", "2i", 0.2164, 0.1228, 0.5271], ["O", "2i", 0.2862, 0.5514, 0.3435], ["O", "2i", 0.2897, 0.9282, 0.0507], ["O", "2i", 0.3999, 0.9293, 0.3764], ["O", "2i", 0.4228, 0.7322, 0.5679], ["O", "2i", 0.451, 0.1317, 0.1945]], "relaxed_in": "r²SCAN+rVV10", "starting_structure": "a measured one from the Crystallography Open Database"}, "values": {"gap_slope_with_pressure_meV_per_GPa": -41.8, "gap_slope_with_log_volume_eV": 1.36, "least_direct_gap_slope_with_log_volume_eV": 1.33, "log_moment_slope_with_log_volume": null, "hydrostatic_bulk_modulus_GPa": 32.7}, "ground_state": {"method": "r²SCAN+rVV10", "program": "dft", "energy_above_hull_meV_per_atom": 1, "band_gap_eV": 1.74, "magnetic_order": "ferromagnetic", "kind_of_order_is_decided_in_this_method": false}, "notes_on_the_results": {"notes": ["With 2% less and more volume (steps of 0.02 in ln V), and the shape and atoms relaxed, in the same magnetic order, the pressure changes by +0.68 and −0.63 GPa, which is a bulk modulus of 32.7 GPa. Each 1% of volume changes a by 0.39%, b by 0.14% and c by 0.48%, and the angles too.", "The r²SCAN+rVV10 gap changes by −28 meV when squeezed and by +26 meV when stretched, so dE/d ln V is 1.36 eV and dE/dP is −41.8 meV per GPa.", "The least direct gap changes by −28 meV when squeezed and by +25 meV when stretched, so its dE/d ln V is 1.33 eV and its dE/dP is −40.7 meV per GPa.", "The moments are too weak for a slope, at 0.020 μB per atom. From the squeezed cell to the stretched one, the integral of the spin density's size is 0.020, 0.020 and 0.020 μB per atom.", "The remaining notes are on the crystal's structure and ground state.", "The magnetic order is undecided, since the lowest states are too close to rank with confidence.", "The gap depends on the order: in r²SCAN+rVV10 and on the same k-points, another state, with opposed spins and no net moment, has a gap that is 0.06 eV wider."]}, "run_times": {"this_property": ["r²SCAN+rVV10 relaxation in a fixed cell, 11 runs (55 atoms, 96 k-points, spin-polarised): from 64 s (4 steps) to 5.4 min (7 steps) on 16 vCPUs, summing to 32 min.", "r²SCAN+rVV10 single point with band energies, 3 runs (55 atoms, 96 k-points, spin-polarised): from 43 s (bands at 56 k-points) to 76 s (bands at 61 k-points) on 16 vCPUs, summing to 2.8 min.", "Together these used 9.3 vCPU-hours."]}}